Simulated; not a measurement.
{"formula": "Mg2In6Ga", "space_group": "C2/m", "property": "optical response and colour of a metal", "method": {"name": "r²SCAN", "program": "dft", "known_error": "In our tests on 21 metals, its reflectance near 633 nm missed the measured one by 4 percentage points in the median, but by 19 to 28 in copper, TiN and AuAl₂, and in an earlier test by 38 in VN."}, "notes": ["The spectrum is that of independent particles, without local fields or spin–orbit coupling. The free electrons' damping isn't calculated, but taken as 0.1 eV. The transitions between bands are smeared by 0.1 eV, and their lifetimes, which would smooth peaks and dips, are left out.", "A reflectance is a flat surface's at normal incidence, and the colour is that of its mirror reflection in daylight. They and ε are means over polarisations. The film is free-standing and has that mean ε, and the sunlight is AM1.5G. The sphere is far smaller than the wavelength, and a value for a range is a mean over photon energy.", "The lowest plasmon is taken as the first energy at which ε₁ rises through zero with an ε₂ under 2, or under 5 if that zero is sharp. The strongest peak of energy loss can lie far higher. Over 8 eV ε₁ often grazes zero, so the plasmon can be many eV wide, and another zero could have counted. Its energy hasn't been tested against measurement."], "structure": {"cell": {"a": 10.267, "b": 4.473, "c": 9.795, "beta": 108.78}, "sites": [["Mg", "4i", 0.3486, 0, 0.7906], ["In", "4i", 0.0095, 0, 0.6765], ["In", "4i", 0.3256, 0, 0.107], ["In", "4i", 0.3276, 0, 0.4436], ["Ga", "2a", 0, 0, 0]], "relaxed_in": "r²SCAN", "starting_structure": "a calculated one from the Alexandria database"}, "values": {"unscreened_plasma_energy_of_free_electrons_eV": 7.59, "least_unscreened_plasma_energy_over_polarisations_eV": 7.24, "polarisation_of_plasmon_and_onset": "none, as they are those of the mean ε", "lowest_plasmon_eV": 11.52, "interband_onset_eV": null, "reflectance_percent": {"450 nm": 90, "550 nm": 90, "633 nm": 90, "650 nm": 90}, "permittivity_at_633_nm": {"ε1": -44, "ε2": 18}, "interband_ε2": {"0.5 eV": 223, "0.75 eV": 138, "1 eV": 92, "1.25 eV": 63, "1.5 eV": 39, "2 eV": 16, "3 eV": 4.5, "5 eV": 0.94}, "plasmonic_quality_−ε1/ε2_at_633_nm": 2.5, "colour_CIELAB": {"L*": 96, "a*": 0, "b*": 0, "C*": 0}, "sunlight_absorbed_by_an_opaque_piece_percent": 11, "daylight_through_a_10_nm_film_percent": 13, "width_of_hyperbolic_range_eV": 0.0, "absorption_of_a_small_sphere_in_water_um2_per_um3": {"400 to 700 nm": 3.4, "700 to 1350 nm": 0.95}, "mean_interband_ε2_from_800_to_2500_nm": 101}, "ground_state": {"method": "r²SCAN", "program": "dft", "energy_above_hull_meV_per_atom": 54, "magnetic_order": "none"}, "notes_on_the_results": {"notes": ["The free electrons' plasma energy is 7.59 eV (7.8 along b, 7.7 at 21° from c and 7.2 at 40° from a). With the transitions between bands, the lowest plasmon lies at 11.52 eV, where the mean ε₁ rises through zero and ε₂, with the free electrons' part, is 0.07.", "The mean ε₂ of the transitions between bands is already over 1 at 0.3 eV, the lowest energy that is looked at, so no onset is given. A clear window, in which it stays under 1 just above the plasmon, is looked for only where the plasmon lies under 5 eV.", "At 633 nm, depending on the polarisation, the reflectance runs from 88 to 91%, a contrast of 2 points by the unrounded values.", "The absorption of a small sphere of it in water has no strong, clear peak between 0.5 and 5 eV, but rises to 67 μm² per μm³ by 5 eV. The sphere's plasmon needs ε₁ near −3.5 and a small ε₂."]}, "run_times": {"this_property": ["r²SCAN single point with independent-particle optics (9 atoms, 288 k-points, 144-point k-mesh for the optics, 118 bands, k·p interpolation between the k-points): 2.2 min on 4 vCPUs (AMD EPYC)."]}}